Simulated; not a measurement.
{"formula": "MoCrB2", "space_group": "I-4m2", "property": "plasma frequency and Fermi velocity", "method": {"name": "r²SCAN", "program": "The DFT code and BoltzTraP2 26.3.1", "known_error": "In our tests on 28 metals, its plasma frequencies missed the measured ones by 13% in the median and were mostly too high, most of all in the magnets Fe and FeSn, at 1.7 and 2.6 times the measured."}, "notes": ["BoltzTraP2 interpolated the bands from 616 irreducible k-points. The sums over the Fermi surface are at 300 K, without spin–orbit coupling, averaged over magnetic domains. The plasma frequency is Drude's, unscreened. All electrons are taken to have one mean free path λ, which isn't calculated. Correlations that make electrons heavier are left out.", "These are the figures of the magnetic order that is given, and can change much with that order.", "The remaining notes are on the crystal's structure and ground state.", "r²SCAN puts the magnetic metals Cr, Fe and Co too low in energy beside many of their compounds, so one that has been made can seem unstable, most of all where that element is among its competing phases.", "r²SCAN can give a metal moments that are too large, or that the real one lacks, and can choose the wrong order."], "values": {"plasma_frequency_eV": 2.32, "rms_fermi_velocity_1e5_m_per_s": 2.58, "resistivity_times_mean_free_path_1e-16_ohm_m2": 26.0, "lowest_plasma_frequency_eV": 2.06, "highest_plasma_frequency_eV": 2.44, "resistivity_times_mean_free_path_along_best_axis_1e-16_ohm_m2": 23.4, "resistivity_times_mean_free_path_along_worst_axis_1e-16_ohm_m2": 33.3}, "structure": {"cell": {"a": 3.046, "c": 16.294}, "sites": [["Mo", "4e", 0, 0, 0.1955], ["Cr", "4f", 0, 0.5, 0.0516], ["B", "4e", 0, 0, 0.3515], ["B", "4f", 0, 0.5, 0.5861]], "relaxed_in": "r²SCAN", "starting_structure": "a calculated one from the Open Quantum Materials Database"}, "ground_state": {"method": "r²SCAN", "program": "dft", "energy_above_hull_meV_per_atom": 16, "magnetic_order": "antiferromagnetic"}, "notes_on_the_results": {"notes": ["The plasma frequency is 2.44 eV in the ab plane and 2.06 along c, with a root mean square of 2.32. On their own k-mesh, these sums have 0.29 states per eV and atom at the Fermi level.", "The resistivity times λ is 23.4 × 10⁻¹⁶ Ω m² in the ab plane and 33.3 along c, with a harmonic mean of 26.0."]}, "run_times": {"this_property": ["r²SCAN single point with band energies, 5 runs (16 atoms, 540 k-points, spin-polarised): from 37 s (bands at 112 k-points) to 49 s (bands at 616 k-points) on 16 vCPUs (AMD EPYC), summing to 3.6 min.", "BoltzTraP2, band interpolation and Boltzmann transport, 3 runs (16 atoms, 16 bands): from 6 s (112 irreducible k-points) to 8 s (616 irreducible k-points) on 4 vCPUs (Intel Xeon), summing to 21 s.", "Together these used 58 vCPU-minutes."]}}